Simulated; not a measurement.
{"material": "amorphous SiO₂/largely crystalline HfO₂ with an oxide layer of 75% Zr and 25% Sr", "family": "dipole layers between amorphous silica and largely crystalline hafnia", "design": {"dopant": "Sr", "codopant": "Zr", "share": 75}, "added_cations_1e14_per_cm2": {"Sr": 1.81, "Zr": 5.44}, "method": "Learned potentials made this structure. NEP89 quenched the two films, and PET-MAD relaxed them, and then, with every mass set to 25 u, melted the middle of the stack at 5000 K, held it at 3200 K for 4.5 ps, cooled it to 1400 K in 9 ps and then to 100 K, and relaxed it. r²SCAN at 500 eV (PAW, Γ point, dipole correction) then relaxed it for up to 12 steps, towards 0.12 eV/Å. Atoms tagged 0 stayed where the potentials put them, and those tagged 2 moved as one body. The undoped stacks' and crystalline oxides' values were calculated beforehand in the DFT code, with the same PAW files. A threshold shift is the vacuum step of a blank, which is the same stack with a layer of HfO₂, less this stack's.", "check_against_measurements": "This method missed its check: for six elements, differences between mean shifts were 0.32 V off, where 0.25 was allowed and predicting no change gives 0.44. That supports a large change's direction, and not its size. The other quantities are unchecked. Measured with Sr alone, in other stacks: the most negative of five caps of unknown dose (Kirsch et al., Applied Physics Letters, 2008), whose shifts were 0.25 to 0.6 V in size (Sivasubramani et al., VLSI Symposium 2007). No measured shift was compared for Zr.", "limits": "There is no silicon channel, gate metal or fixed charge, and the layer was put at the interface by hand. The potentials have no explicit long-range electrostatics. PET-MAD's energies favour large dipoles more than r²SCAN's do, so it probably exaggerates differences between layers. The slab's free faces can set its gap. The melt's height is fixed by an assumed volume for each oxide, which the added thickness mostly repeats.", "note": "This is one small glass. Its step scatters from glass to glass by 0.6 to 1.2 V, depending on the layer, so only the mean of many is a prediction. A state's shares are as the DFT code divides it among the atoms, and another division would give other shares.", "zero_of_the_shifts": "The blank only adds HfO₂ to HfO₂, which should shift nothing, yet its vacuum step lies 0.26 ± 0.05 V from that of the stack with no layer, for an unknown cause. So the zero of these shifts is unsure by about that much, and those from the blank were mostly more negative than the measured ones.", "threshold_shift_of_all_cells_V": {"mean": -0.429, "standard_error": 0.064, "cells": 127, "mean_from_the_stack_with_no_layer": -0.161}, "r2SCAN": {"vacuum_step_hafnia_less_silica_eV": -0.398, "slab_gap_eV": 4.313, "highest_filled_state_shares": {"O": 0.95, "Si": 0.0, "Hf": 0.05, "Zr": 0.0, "Sr": 0.0}, "lowest_empty_state_shares": {"O": 0.33, "Si": 0.02, "Hf": 0.11, "Zr": 0.53, "Sr": 0.01}, "threshold_shift_V": -1.186, "largest_force_left_eV_per_angstrom": 0.063, "dopants": {"Sr": {"effective_coordination_number": 5.14, "oxygen_bond_angstrom": 2.52, "share_of_its_oxygens_on_Si": 0.7, "share_of_its_oxygens_on_Hf": 0.5}, "Zr": {"effective_coordination_number": 5.8, "oxygen_bond_angstrom": 2.114, "share_of_its_oxygens_on_Si": 0.24, "share_of_its_oxygens_on_Hf": 0.72}}, "Si_O_Si_bridges": 40, "oxygens_on_one_Si": 16, "O_O_bonds": 0}, "structure_from_the_learned_potentials": {"cell_angstrom": [10.5, 10.5, 29.0], "elements": "O O Si O O O O Si O O O Si O O O Si O Si Si O O O O O O O Si O Si Si O O O Si O O Si O Si O Si O O O O Si O O Si O Si O O O O Si O O Si O O Si Si O O Si Si O Si Si O O O Hf O Hf O Hf Hf Hf Hf Hf O O O O O Hf O O O O O O O Hf O Hf O Hf O Hf O O Hf O Hf O Hf O O O Hf O O O O Hf O O O O O Hf O Hf Hf O O O Hf O Hf O O O O Hf O Hf O O O O O O O O Zr Zr O O Sr Zr O O Zr Sr O O Zr O O O Zr O", "tags": "0111011001111001111101001101100101010000011001100000110001111011000011011112221212222212111212112221222111221211112221221212112112111111222221211111111111111111111111", "positions_angstrom": [[8.967, 6.445, 8.18], [5.411, 2.403, 17.28], [1.763, 3.224, 11.946], [0.76, 7.599, 14.362], [9.405, 0.626, 8.066], [6.131, 7.232, 12.482], [9.326, 4.684, 10.25], [9.169, 3.607, 6.311], [5.308, 5.463, 5.352], [4.159, 7.365, 16.78], [7.98, 9.3, 13.968], [6.391, 6.679, 10.987], [0.456, 9.645, 20.224], [7.286, 8.563, 7.944], [1.901, 3.538, 7.593], [8.549, 0.158, 14.738], [7.272, 0.395, 9.6], [2.02, 4.337, 9.001], [8.878, 0.095, 9.486], [2.859, 9.61, 9.805], [4.008, 9.13, 7.432], [3.593, 4.732, 9.143], [6.119, 5.39, 7.785], [0.86, 5.498, 8.853], [3.235, 8.598, 12.275], [5.098, 1.97, 13.746], [3.455, 10.267, 8.428], [7.085, 5.218, 11.402], [3.664, 9.704, 11.222], [6.698, 5.622, 6.233], [3.082, 10.198, 5.271], [9.522, 0.888, 10.747], [2.336, 0.606, 7.604], [10.123, 0.781, 12.254], [7.866, 4.524, 5.886], [0.781, 1.962, 12.401], [9.377, 0.523, 6.439], [7.292, 7.122, 5.877], [1.704, 3.716, 5.99], [3.676, 7.601, 5.137], [1.979, 0.696, 6.009], [8.4, 6.688, 14.468], [5.267, 9.707, 10.854], [3.804, 6.419, 7.317], [4.608, 0.813, 8.951], [4.424, 5.817, 16.367], [5.581, 1.825, 11.16], [8.884, 2.026, 5.987], [8.414, 7.812, 8.854], [9.402, 3.874, 7.896], [4.685, 5.792, 8.508], [0.396, 0.261, 5.862], [1.585, 3.527, 10.359], [1.3, 4.338, 13.071], [2.661, 4.949, 5.427], [9.754, 5.168, 8.801], [0.123, 4.007, 5.629], [9.477, 6.58, 11.985], [4.398, 1.848, 12.326], [3.366, 3.106, 12.168], [7.586, 7.421, 10.197], [7.172, 8.71, 6.31], [8.735, 5.172, 11.648], [3.405, 0.601, 12.01], [8.358, 9.813, 5.941], [4.127, 9.036, 5.816], [3.829, 6.07, 5.734], [2.122, 2.226, 5.433], [3.532, 8.517, 13.884], [5.758, 0.582, 10.104], [5.762, 9.239, 5.644], [9.352, 9.015, 9.424], [8.708, 7.118, 18.686], [9.211, 5.344, 19.67], [3.106, 5.018, 15.79], [3.863, 9.376, 22.328], [0.362, 5.495, 23.808], [2.11, 1.539, 23.432], [1.773, 5.736, 14.495], [7.359, 4.132, 22.338], [5.581, 5.502, 19.716], [2.112, 6.792, 23.436], [9.102, 5.542, 21.857], [7.364, 7.94, 23.863], [9.099, 0.291, 21.845], [0.361, 7.937, 23.859], [3.851, 6.654, 20.068], [0.361, 4.129, 22.334], [9.115, 2.292, 18.138], [5.642, 5.808, 15.244], [0.433, 1.602, 19.596], [5.614, 8.261, 22.048], [7.351, 4.586, 20.221], [2.11, 5.541, 21.853], [1.598, 9.731, 17.811], [2.0, 5.708, 19.766], [7.359, 2.687, 23.861], [7.361, 9.378, 22.328], [9.108, 3.015, 22.045], [7.335, 8.634, 18.265], [9.11, 8.262, 22.044], [0.36, 9.377, 22.33], [7.356, 0.245, 23.803], [2.349, 1.81, 17.864], [4.004, 8.078, 18.675], [5.513, 9.746, 18.078], [9.107, 1.541, 23.431], [5.609, 3.015, 22.047], [2.078, 0.459, 19.509], [5.612, 5.544, 21.855], [7.131, 1.631, 19.349], [10.401, 7.677, 16.787], [9.909, 3.376, 14.461], [4.81, 5.014, 17.783], [3.863, 0.242, 23.801], [2.113, 3.012, 22.042], [0.361, 2.685, 23.854], [9.019, 0.761, 19.643], [5.608, 0.292, 21.843], [3.862, 7.936, 23.859], [0.392, 2.576, 15.962], [2.111, 8.262, 22.044], [7.298, 9.658, 20.196], [5.613, 6.791, 23.441], [3.733, 9.558, 20.091], [5.611, 0.442, 19.755], [5.609, 1.538, 23.431], [0.342, 4.232, 20.229], [4.039, 4.166, 20.166], [0.353, 0.244, 23.801], [1.01, 9.146, 15.932], [2.052, 7.357, 18.556], [3.823, 3.11, 18.381], [9.984, 10.149, 15.336], [8.154, 3.483, 15.362], [3.939, 1.571, 19.743], [7.358, 5.495, 23.819], [9.11, 6.792, 23.44], [3.858, 2.684, 23.861], [3.861, 4.128, 22.335], [2.108, 0.289, 21.848], [7.522, 0.838, 15.762], [3.861, 5.494, 23.81], [5.971, 7.338, 19.041], [2.655, 9.519, 14.84], [5.045, 8.966, 14.32], [10.433, 5.176, 15.233], [9.104, 1.256, 13.532], [0.149, 8.226, 18.808], [8.927, 6.124, 16.522], [7.338, 7.821, 16.452], [2.179, 4.33, 18.304], [4.986, 0.507, 15.706], [9.62, 8.017, 13.316], [0.233, 6.732, 20.148], [5.158, 6.545, 9.903], [7.437, 2.856, 17.204], [6.463, 4.022, 13.637], [10.438, 9.734, 12.515], [3.283, 6.946, 14.087], [0.574, 3.021, 17.913], [9.078, 9.783, 18.31], [10.12, 4.967, 17.857], [7.601, 4.833, 17.564], [6.53, 7.576, 14.512], [8.878, 4.056, 12.781]]}, "structure_after_r2SCAN": {"cell_angstrom": [10.5, 10.5, 29.0], "elements": "O O Si O O O O Si O O O Si O O O Si O Si Si O O O O O O O Si O Si Si O O O Si O O Si O Si O Si O O O O Si O O Si O Si O O O O Si O O Si O O Si Si O O Si Si O Si Si O O O Hf O Hf O Hf Hf Hf Hf Hf O O O O O Hf O O O O O O O Hf O Hf O Hf O Hf O O Hf O Hf O Hf O O O Hf O O O O Hf O O O O O Hf O Hf Hf O O O Hf O Hf O O O O Hf O Hf O O O O O O O O Zr Zr O O Sr Zr O O Zr Sr O O Zr O O O Zr O", "tags": "0111011001111001111101001101100101010000011001100000110001111011000011011112221212222212111212112221222111221211112221221212112112111111222221211111111111111111111111", "positions_angstrom": [[8.967, 6.445, 8.18], [5.366, 2.044, 17.187], [1.722, 3.082, 11.86], [0.695, 7.44, 14.179], [9.405, 0.626, 8.066], [6.082, 7.134, 12.412], [9.329, 4.578, 10.205], [9.169, 3.607, 6.311], [5.308, 5.463, 5.352], [4.179, 7.027, 16.566], [7.875, 9.162, 13.898], [6.392, 6.618, 10.936], [0.374, 9.218, 20.008], [7.286, 8.563, 7.944], [1.901, 3.538, 7.593], [8.478, -0.0, 14.645], [7.251, 0.364, 9.577], [2.014, 4.327, 8.996], [8.856, 0.078, 9.466], [2.833, 9.572, 9.762], [4.008, 9.13, 7.432], [3.585, 4.735, 9.142], [6.119, 5.39, 7.785], [0.86, 5.498, 8.853], [3.209, 8.425, 12.156], [5.005, 1.806, 13.765], [3.455, 10.267, 8.428], [7.063, 5.137, 11.293], [3.647, 9.58, 11.17], [6.698, 5.622, 6.233], [3.082, 10.198, 5.271], [9.488, 0.864, 10.723], [2.336, 0.606, 7.604], [10.085, 0.655, 12.212], [7.866, 4.524, 5.886], [0.76, 1.82, 12.354], [9.377, 0.523, 6.439], [7.292, 7.122, 5.877], [1.704, 3.716, 5.99], [3.676, 7.601, 5.137], [1.979, 0.696, 6.009], [8.285, 6.485, 14.28], [5.246, 9.626, 10.792], [3.804, 6.419, 7.317], [4.608, 0.813, 8.951], [4.356, 5.465, 16.158], [5.56, 1.723, 11.209], [8.884, 2.026, 5.987], [8.414, 7.812, 8.854], [9.402, 3.874, 7.896], [4.685, 5.792, 8.508], [0.396, 0.261, 5.862], [1.576, 3.422, 10.283], [1.23, 4.222, 12.918], [2.661, 4.949, 5.427], [9.754, 5.168, 8.801], [0.123, 4.007, 5.629], [9.454, 6.449, 11.894], [4.334, 1.698, 12.336], [3.315, 2.95, 12.121], [7.58, 7.408, 10.184], [7.172, 8.71, 6.31], [8.7, 5.047, 11.587], [3.375, 0.439, 12.011], [8.358, 9.813, 5.941], [4.127, 9.036, 5.816], [3.829, 6.07, 5.734], [2.122, 2.226, 5.433], [3.476, 8.327, 13.77], [5.746, 0.525, 10.103], [5.762, 9.239, 5.644], [9.354, 9.007, 9.411], [8.653, 6.741, 18.501], [9.094, 4.914, 19.427], [3.012, 4.743, 15.562], [3.782, 8.92, 22.099], [0.28, 5.039, 23.579], [2.029, 1.084, 23.202], [1.7, 5.575, 14.335], [7.277, 3.676, 22.109], [5.545, 5.068, 19.474], [2.03, 6.336, 23.207], [9.02, 5.087, 21.627], [7.282, 7.484, 23.634], [9.017, -0.164, 21.616], [0.279, 7.482, 23.63], [3.783, 6.209, 19.834], [0.279, 3.673, 22.104], [9.048, 1.94, 17.992], [5.581, 5.454, 15.045], [0.372, 1.178, 19.401], [5.532, 7.806, 21.818], [7.267, 4.109, 20.046], [2.028, 5.086, 21.624], [1.554, 9.336, 17.646], [1.918, 5.304, 19.547], [7.277, 2.231, 23.632], [7.279, 8.922, 22.099], [9.026, 2.56, 21.815], [7.269, 8.238, 18.131], [9.028, 7.806, 21.815], [0.278, 8.921, 22.101], [7.274, -0.211, 23.573], [2.274, 1.413, 17.653], [3.938, 7.659, 18.487], [5.452, 9.359, 17.876], [9.025, 1.086, 23.201], [5.528, 2.56, 21.818], [2.009, 0.04, 19.323], [5.531, 5.088, 21.626], [7.074, 1.227, 19.163], [10.298, 7.368, 16.562], [9.873, 3.204, 14.35], [4.709, 4.629, 17.547], [3.781, -0.214, 23.572], [2.031, 2.557, 21.812], [0.28, 2.23, 23.625], [8.964, 0.352, 19.457], [5.526, -0.163, 21.614], [3.78, 7.481, 23.63], [0.334, 2.309, 15.784], [2.03, 7.807, 21.815], [7.217, 9.255, 19.99], [5.531, 6.335, 23.212], [3.665, 9.132, 19.879], [5.535, 0.058, 19.547], [5.527, 1.082, 23.202], [0.24, 3.793, 19.962], [3.991, 3.735, 19.942], [0.271, -0.211, 23.572], [0.905, 8.886, 15.779], [1.991, 6.929, 18.311], [3.731, 2.717, 18.194], [9.889, 9.948, 15.252], [8.159, 3.47, 15.327], [3.847, 1.152, 19.546], [7.276, 5.04, 23.589], [9.028, 6.337, 23.211], [3.776, 2.229, 23.632], [3.78, 3.673, 22.106], [2.026, -0.166, 21.619], [7.473, 0.753, 15.645], [3.779, 5.039, 23.581], [5.911, 6.932, 18.887], [2.582, 9.308, 14.727], [4.982, 8.777, 14.217], [10.389, 5.001, 15.065], [9.047, 1.124, 13.47], [0.088, 7.802, 18.593], [8.819, 5.748, 16.342], [7.261, 7.436, 16.32], [2.102, 3.946, 18.082], [4.819, 0.241, 15.628], [9.499, 7.871, 13.235], [0.161, 6.297, 19.918], [5.146, 6.56, 9.872], [7.374, 2.529, 17.103], [6.464, 3.753, 13.492], [10.36, 9.603, 12.438], [3.243, 6.755, 13.954], [0.508, 2.644, 17.766], [9.008, 9.403, 18.11], [10.027, 4.59, 17.615], [7.495, 4.517, 17.59], [6.397, 7.311, 14.451], [8.818, 3.88, 12.669]]}, "run_times": ["melt and quench of 2 cells with the learned potential PET-MAD, 64 runs (166 atoms): 2,000 to 5,212 s each on 4 vCPUs (AMD EPYC, Intel Xeon).", "r²SCAN relaxation, 128 runs (166 atoms): 101 to 847 s each on 16 vCPUs (AMD EPYC, Intel Xeon).", "HSE06 single point, 4 runs (166 atoms): 490 to 643 s each on 16 vCPUs (AMD EPYC)."]}